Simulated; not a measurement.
{"formula": "Cu2CdSnS4", "space_group": "I-42m", "property": "thermal expansion", "method": {"name": "the quasi-harmonic approximation to first order (Grüneisen's relation), by finite displacements in r²SCAN", "program": "The DFT code for the forces and stresses, with our own scripts for the phonons and their sums", "known_error": "In our test of r²SCAN on 31 insulators without moments, mostly simple and all bonded in three dimensions, the mean coefficient near 300 K was typically 9% from the measured one, and nine in ten were within 20%, while the seven whose axes were compared, all uniaxial, were typically 1 × 10⁻⁶/K off along an axis and 4 at worst, which a crystal that expands more may exceed."}, "notes": ["The phonons are frozen waves at 3 special wavevectors, in supercells of up to 32 atoms, with the crystal pulled and pushed by up to 0.8%.", "The modes and the stiffness are kept as at 0 K, so above 300 K a real crystal's coefficient usually rises further than these do.", "The full quasi-harmonic approximation, which lets the crystal soften as it swells, is no surer than the first order. Here the full approximation takes each frequency as a straight line in the strain. In our test on seven cubic crystals, a fifth to a third of its rise over the first-order value came from that simplification.", "The listed modes are at the volume of 0 K, and their Grüneisen parameters are for pressure from all sides. A single mode's is less sure than a group's, above all at a low frequency.", "Left out are defects, melting and other changes of phase, and any anharmonicity beyond the modes' shift with strain.", "A mean coefficient is over the directions, and at one temperature unless a range is named. The bulk moduli are Reuss's bound. Those at 0 and 300 K are the static lattice's at those temperatures' volumes, so they have only the softening that comes from swelling. The modes are grouped by frequency, and their Grüneisen parameters are weighted by heat capacity. Those, the thermal pressures and any compliances are at the volume of 0 K with zero-point motion, and the mean coefficient is the thermal pressure over three times the modulus there.", "Wavevectors q are in the reciprocal axes of the conventional cell.", "The values leave out spin–orbit coupling.", "The remaining notes are on the crystal's structure and ground state.", "r²SCAN puts Cu's and Ag's filled d levels too high, so such a compound's gap is typically 0.6 to 1.1 eV too narrow, and can close."], "structure": {"cell": {"a": 5.582, "c": 10.882}, "sites": [["Cu", "4d", 0, 0.5, 0.25], ["Cd", "2a", 0, 0, 0], ["Sn", "2b", 0, 0, 0.5], ["S", "8i", 0.2416, 0.2416, 0.3603]], "relaxed_in": "r²SCAN", "starting_structure": "a calculated one from the Materials Project"}, "values": {"mean_linear_expansion_at_300_K_1e-6_per_K": 9.5, "expansion_by_axis_at_300_K_1e-6_per_K": {"a": 10.9, "b": 10.9, "c": 6.7}, "thermal_pressure_by_axis_at_300_K_MPa_per_K": {"a": 2.1, "b": 2.1, "c": 1.9}, "compliances_at_0_K_per_TPa": {"S11 + S12": 13.5, "S13": -8.99, "S33": 23.3}, "mean_linear_expansion_by_temperature_1e-6_per_K": {"100 K": 4.4, "200 K": 8.3, "300 K": 9.5, "400 K": 10.0, "500 K": 10.3, "700 K": 10.5, "1000 K": 10.6, "1300 K": 10.7}, "mean_linear_expansion_from_300_to_1000_K_1e-6_per_K": 10.4, "fully_quasi_harmonic_expansion_at_300_K_1e-6_per_K": 10.0, "mean_gruneisen_parameter_at_300_K": 1.12, "mean_frequency_by_half_of_the_modes_cm-1": {"lower": 87, "upper": 281}, "gruneisen_parameter_by_half_of_the_modes": {"lower": 0.5, "upper": 1.8}, "part_of_mean_expansion_by_half_of_the_modes_1e-6_per_K": {"lower": 2.3, "upper": 7.2}, "thermal_pressure_at_300_K_MPa_per_K": 2.0, "zero_point_swelling_percent_of_volume": 0.56, "volume_at_300_K_Å3_per_atom": 21.42, "density_at_300_K_g_per_cm3": 4.71, "static_bulk_modulus_GPa": 72, "bulk_modulus_at_0_K_GPa": 70, "bulk_modulus_at_300_K_GPa": 69, "heat_capacity_at_constant_pressure_at_300_K_J_per_K_mol_atoms": 23.2, "specific_heat_at_300_K_J_per_g_K": 0.382, "calculated_wavevectors": [{"at": "q = (1/4, 0, 1/4)", "percent_of_zone": 25.0, "modes_as_cm-1_and_gruneisen_parameter": [[33, -0.6], [44, -0.1], [62, -0.9], [67, -0.4], [70, 0.9], [74, 0.3], [79, 0.5], [89, 0.4], [91, 0.5], [133, 2.1], [135, 2.0], [137, 2.1], [229, 2.63], [239, 2.51], [254, 2.15], [256, 1.93], [264, 1.68], [268, 1.72], [273, 1.86], [280, 1.51], [307, 1.48], [328, 1.43], [338, 1.35], [344, 1.35]]}, {"at": "q = (1/4, 0, 3/4)", "percent_of_zone": 25.0, "modes_as_cm-1_and_gruneisen_parameter": [[45, -0.7], [57, -0.6], [64, -0.3], [66, -0.1], [69, -0.2], [72, -0.3], [83, 0.1], [86, 0.3], [105, 1.5], [125, 1.9], [137, 2.0], [141, 2.1], [235, 2.48], [237, 2.67], [250, 2.22], [255, 1.98], [260, 1.81], [262, 1.79], [277, 1.83], [278, 1.55], [309, 1.44], [328, 1.4], [337, 1.31], [347, 1.33]]}, {"at": "q = (1/2, 1/4, 1/4)", "percent_of_zone": 50.0, "modes_as_cm-1_and_gruneisen_parameter": [[52, -1.1], [58, -0.8], [59, -0.4], [64, -0.2], [65, -0.1], [71, -0.1], [78, 0.4], [87, 0.6], [121, 1.7], [128, 1.6], [133, 2.0], [135, 2.1], [234, 2.75], [240, 2.5], [245, 2.13], [251, 1.87], [264, 1.87], [268, 1.74], [274, 1.55], [277, 1.79], [309, 1.48], [326, 1.41], [334, 1.37], [349, 1.31]]}]}, "measured": ["Measured: density 4.778 g/cm³ (stannite, 300 K, X-ray).", "Measured: density 4.75 g/cm³ (tetragonal).", "Measured: density 4.77 g/cm³ (tetragonal, X-ray density)."], "ground_state": {"method": "r²SCAN", "program": "dft", "energy_above_hull_meV_per_atom": 6, "magnetic_order": "none"}, "notes_on_the_results": {"notes": ["As a check, another set that samples the zone more coarsely (3 special wavevectors, in supercells of up to 32 atoms) gives a mean coefficient of 9.3 × 10⁻⁶/K and a mean Grüneisen parameter of 1.09, both at 300 K. Along an axis the two sets' coefficients differ by up to 0.9 × 10⁻⁶/K. Both sets were chosen by the learned potentials PET-OMAD and PET-MAD, which give 5.9 and 7.9 × 10⁻⁶/K for the mean coefficient at 300 K, on structures that the potentials relaxed and DFT didn't.", "In the coarser set of wavevectors, the Grüneisen parameters of the groups of modes differ by up to 0.05, and their mean frequencies by up to 1%.", "Modes with a negative Grüneisen parameter cancel 8% of what the rest adds to the mean coefficient. In the coarser set that share is 12%.", "In DFT the crystal has no imaginary mode at the wavevectors that were calculated for these numbers, near the volume that zero-point motion gives it. The electrons are smeared by 0.25 eV, which can hide an instability that comes from states near the Fermi level. The crystal is stable throughout the zone in the learned potentials PET-OMAD, PET-MAD and PET-OMat, on structures that the potentials relaxed and DFT didn't.", "A separate calculation of its harmonic spectrum, by frozen waves, found no imaginary mode at its own wavevectors."]}, "run_times": {"this_property": ["The learned potential PET-OMAD, relaxation, and quasi-harmonic phonons in supercells (8-atom unit cell): 2.6 min on 4 vCPUs (AMD EPYC).", "The learned potential PET-MAD, relaxation, and quasi-harmonic phonons in supercells (8-atom unit cell): 3.5 min on 4 vCPUs (AMD EPYC).", "The learned potential PET-OMat, relaxation, and quasi-harmonic phonons in supercells (8-atom unit cell): 2.6 min on 4 vCPUs (AMD EPYC).", "r²SCAN single point, 14 runs (8 atoms, 600 k-points): 21 to 37 s each on 4 vCPUs (AMD EPYC), summing to 7.0 min.", "r²SCAN single point, 256 runs (32 atoms): from 33 s (36 k-points, 529 eV cutoff) to 74 s (48 k-points, 529 eV cutoff) on 16 vCPUs, summing to 3.2 h.", "Together these used 51 vCPU-hours."]}}